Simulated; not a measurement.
{"formula": "LaNi3CuAl", "space_group": "P-6m2", "property": "orbital make-up of the electronic states", "method": {"name": "r²SCAN, with Löwdin's projections of the states", "program": "our DFT code", "known_error": "In our tests on 61 crystals, our DFT code and VASP agreed within 0.05 eV on a centre and 1 point on a share nine times in ten, but another choice of orbitals often changes a share by 10 to 60% of itself, and typically moves a centre by 0.1 eV, or by 0.3 for an early metal's d and 0.7 for a metal's p."}, "notes": ["Our DFT code projects the states on free atoms' orbitals, made orthogonal by Löwdin's method, and our own script averages over energy, so counts and shares are approximate.", "A shell's centre is the mean energy of the middle 80% of its filled states, over all its element's atoms, and its marks are the means around their 10% and 90% points. Its count includes its share of the bonds, so a formally empty shell has one too.", "Energies are from the Fermi level, and states are counted down to −12 eV, or −17 for La 5d and Al 3p. A shell may have gaps between its marks, so its centre is a mean and needn't be a level. Weight in a distant band can pull a mark far out, and the centre too.", "Densities of states are of both spins, and are converged to about 5%, except beside narrow peaks and in dips. Those at the Fermi level are averaged over about 0.1 eV, so beside a steep edge they take in its tail.", "The rest of the states lies in shells that aren't named, such as most elements' outer s, or in no orbital, as between the atoms. Most metals' empty p shells aren't projected on, so their neighbours' counts and shares take in part of that weight.", "The d shell of La is wide enough to take in part of the neighbours' states, so its weight in the filled states and at the Fermi level can be too high.", "The f shell of La is empty in the free atom, so its count is mixed in from other states, and its weight in the filled states and at the Fermi level depends much on the projection."], "caution": "The crystal's structure or ground state is in some doubt; see the notes after the results.", "structure": {"cell": {"a": 5.225, "c": 3.817}, "sites": [["La", "1a", 0, 0, 0], ["Ni", "3k", 0.499, 0.501, 0.5], ["Cu", "1c", "1/3", "2/3", 0], ["Al", "1e", "2/3", "1/3", 0]], "relaxed_in": "r²SCAN", "starting_structure": "a calculated one from the Materials Project"}, "values": {"filled_shells": {"La 5d": {"electrons_per_atom": 2.4, "centre_eV": -2.9, "lower_mark_eV": -5.9, "upper_mark_eV": -0.7}, "La 4f": {"electrons_per_atom": 0.2, "centre_eV": -1.95, "lower_mark_eV": -4.0, "upper_mark_eV": -0.4}, "Ni 3d": {"electrons_per_atom": 8.9, "centre_eV": -1.87, "lower_mark_eV": -3.4, "upper_mark_eV": -0.9}, "Cu 3d": {"electrons_per_atom": 9.7, "centre_eV": -3.34, "lower_mark_eV": -4.2, "upper_mark_eV": -1.7}, "Al 3p": {"electrons_per_atom": 2.4, "centre_eV": -3.35, "lower_mark_eV": -7.6, "upper_mark_eV": -0.8}}, "states_at_the_fermi_level_per_eV_per_atom": 0.45, "mean_states_per_eV_per_atom_in_ranges_from_the_fermi_level": {"−1.5 to 0 eV": 1.32, "−0.3 to 0 eV": 0.42, "0 to 0.3 eV": 0.48, "0 to 1.5 eV": 0.64}, "shares_at_the_fermi_level_percent": {"Ni 3d": 42, "La 5d": 17, "Al 3p": 16, "Cu 3d": 4, "La 4f": 3, "the rest": 18}, "states_at_the_fermi_level_per_eV_per_atom_of_its_element": {"La 5d": 0.44, "La 4f": 0.079, "Ni 3d": 0.37, "Cu 3d": 0.12, "Al 3p": 0.44}}, "ground_state": {"method": "r²SCAN", "program": "our DFT code", "energy_above_hull_meV_per_atom": 42, "magnetic_order": "none"}, "notes_on_the_results": {"notes": ["Within 1.5 eV of the Fermi level the density of states, per eV and atom and averaged over about 0.1 eV, is highest (2.91) at −1.20 eV. It stays above half of that from −2.63 to −0.93 eV, which reaches beyond those 1.5 eV. Within 1.5 eV of the Fermi level it is lowest (0.40) at −0.15 eV.", "The remaining notes are on the crystal's structure and ground state.", "Another structure of this formula, one from the Materials Project in space group P2/m, lies 21 meV per atom below the crystal."]}, "run_times": {"this_property": ["Our DFT code, r²SCAN single point with density of states (6 atoms, 576 k-points, 3,825-point k-mesh for the density of states): 55 s on 4 vCPUs (AMD EPYC)."]}}